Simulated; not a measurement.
{"formula": "Ba2LaCrO6", "space_group": "C2/m", "property": "electric field gradients and quadrupole couplings", "method": {"name": "r²SCAN+U (U = 1 eV on Cr)", "program": "dft", "known_error": "In our tests on 74 crystals, none a known magnet or with a U, 83 quadrupole couplings lay typically 10% from the measured ones, but small ones can be far off, and in four salts with nearly degenerate d orbitals Fe's Mössbauer splittings were mostly 1.6 to 3 times too large."}, "notes": ["The gradients are for atoms at rest. Vzz is the tensor's principal value of largest size. A coupling is the size of eQVzz/h, for the isotope's tabulated quadrupole moment Q (Stone, IAEA, INDC(NDS)-0833, 2021). A site's number counts its element's sites in the structure's order.", "The gradients are those of the magnetic state, whose order, uneven filling of the orbitals or slight distortion can give a site a gradient or an asymmetry that the structure's symmetry forbids. Where it makes a site's atoms differ, the largest is given. An NQR line leaves out the hyperfine field of that order, which would split it.", "The remaining notes are on the crystal's structure and ground state.", "r²SCAN+U can choose the wrong magnetic order, or give one to a crystal that really has none.", "With a U, an order of the d orbitals can distort a crystal far more than it really does."], "caution": "Some of these results are doubtful; see the notes after them.", "structure": {"cell": {"a": 10.339, "b": 5.921, "c": 5.987, "beta": 124.99}, "sites": [["Ba", "4i", 0.247, 0, 0.7451], ["La", "2a", 0, 0, 0], ["Cr", "2d", 0, 0.5, 0.5], ["O", "4i", 0.2755, 0, 0.2432], ["O", "8j", 0.0173, 0.2764, 0.3001]], "relaxed_in": "r²SCAN+U (U = 1 eV on Cr)", "starting_structure": "a calculated one from the Alexandria database"}, "values": {"sites": {"Ba": {"Vzz_1e21_V_per_m2": -3.38, "asymmetry": 0.97, "isotope": "137Ba", "quadrupole_coupling_size_MHz": 19.3, "highest_NQR_line_MHz": 11.1}, "La": {"Vzz_1e21_V_per_m2": 4.4, "asymmetry": 0.58, "Vzz_axis": "along b", "isotope": "139La", "quadrupole_coupling_size_MHz": 21.9, "highest_NQR_line_MHz": 4.53}, "Cr": {"Vzz_1e21_V_per_m2": 9.15, "asymmetry": 0.56, "isotope": "53Cr", "quadrupole_coupling_size_MHz": 33.2, "highest_NQR_line_MHz": 17.4}, "O1": {"Vzz_1e21_V_per_m2": -3.27, "asymmetry": 0.89, "isotope": "17O", "quadrupole_coupling_size_MHz": 2.02, "highest_NQR_line_MHz": 0.545}, "O2": {"Vzz_1e21_V_per_m2": 2.17, "asymmetry": 0.66, "isotope": "17O", "quadrupole_coupling_size_MHz": 1.34, "highest_NQR_line_MHz": 0.376}}}, "ground_state": {"method": "r²SCAN+U", "program": "dft", "energy_above_hull_meV_per_atom": 146, "magnetic_order": "ferromagnetic"}, "notes_on_the_results": {"notes": ["Where the asymmetry is near 1, Vzz's sign and axis say little.", "The remaining notes are on the crystal's structure and ground state.", "The crystal's relaxation began in space group Fm-3m with 10 atoms in the primitive cell, and didn't keep that symmetry.", "The electrons with a U may settle in several states, and this is the lowest that a search found in this cell.", "In our tests on oxides of tetravalent or pentavalent Cr, so narrow a gap in r²SCAN with a U was typically a quarter of HSE06's. So it may be several times too narrow, though the only one that we could set against measurement was too wide."]}, "run_times": {"this_property": ["r²SCAN+U single point with electric field gradients (20 atoms, 256 k-points, spin-polarised): 2.0 min on 16 vCPUs (Intel Xeon)."]}}